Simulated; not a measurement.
{"formula": "BaNiGe3", "space_group": "I4mm", "property": "plasma frequency and Fermi velocity", "method": {"name": "r²SCAN", "program": "The DFT code and BoltzTraP2 26.3.1", "known_error": "In our tests on 28 metals, its plasma frequencies missed the measured ones by 13% in the median and were mostly too high, most of all in the magnets Fe and FeSn, at 1.7 and 2.6 times the measured."}, "notes": ["BoltzTraP2 interpolated the bands from 444 irreducible k-points. The sums over the Fermi surface are at 300 K, without spin–orbit coupling. The plasma frequency is Drude's, unscreened. All electrons are taken to have one mean free path λ, which isn't calculated. Correlations that make electrons heavier are left out."], "structure": {"cell": {"a": 4.47, "c": 10.144}, "sites": [["Ba", "2a", 0, 0, 0], ["Ni", "2a", 0, 0, 0.3473], ["Ge", "2a", 0, 0, 0.5929], ["Ge", "4b", 0, 0.5, 0.2506]], "relaxed_in": "r²SCAN", "starting_structure": "a calculated one, made by putting other elements into a structure from the Materials Project or the Crystallography Open Database and relaxing it with the learned potential PET-OMat"}, "values": {"plasma_frequency_eV": 4.47, "rms_fermi_velocity_1e5_m_per_s": 6.74, "resistivity_times_mean_free_path_1e-16_ohm_m2": 17.4, "lowest_plasma_frequency_eV": 3.76, "highest_plasma_frequency_eV": 4.79, "resistivity_times_mean_free_path_along_best_axis_1e-16_ohm_m2": 15.6, "resistivity_times_mean_free_path_along_worst_axis_1e-16_ohm_m2": 22.7}, "ground_state": {"method": "r²SCAN", "program": "dft", "energy_above_hull_meV_per_atom": 42, "magnetic_order": "none"}, "notes_on_the_results": {"notes": ["The plasma frequency is 4.79 eV in the ab plane and 3.76 along c, with a root mean square of 4.47. On their own k-mesh, these sums have 0.34 states per eV and atom at the Fermi level.", "The resistivity times λ is 15.6 × 10⁻¹⁶ Ω m² in the ab plane and 22.7 along c, with a harmonic mean of 17.4."]}, "run_times": {"this_property": ["r²SCAN single point with band energies, 4 runs (5 atoms, 512 k-points): from 10 s (bands at 89 k-points) to 49 s (bands at 320 k-points) on 4 vCPUs, summing to 1.8 min.", "r²SCAN single point with band energies (5 atoms, 512 k-points, bands at 444 k-points): 21 s on 16 vCPUs (Intel Xeon).", "BoltzTraP2, band interpolation and Boltzmann transport, 3 runs (5 atoms, 4 bands): from 7 s (89 irreducible k-points) to 8 s (180 irreducible k-points) on 4 vCPUs (AMD EPYC), summing to 22 s.", "Together these used 14 vCPU-minutes."]}}